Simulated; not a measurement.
{"formula": "C8H10CuN6S2", "space_group": "P-1", "property": "band gap", "method": {"name": "HSE06, without phonons or spin–orbit coupling", "program": "dft", "known_error": "In our tests on 44 magnetic insulators of 3d metals, HSE06 missed the measured gap, mostly an edge of absorption, by 0.7 eV on average, and was usually too wide."}, "notes": ["Excitations within a partly filled d shell can absorb light far below this gap.", "Coordinates of k are in the reciprocal axes of the conventional cell.", "The remaining notes are on the crystal's structure and ground state.", "r²SCAN+rVV10 can choose the wrong magnetic order, or give one to a crystal that really has none."], "caution": "The crystal's structure or ground state is in some doubt; see the notes after the results.", "values": {"band_gap_eV": 3.38, "gap_type": "direct", "valence_top_at": "zone-boundary point k = (0.5, 0.5, 0)", "conduction_bottom_at": "zone-boundary point k = (0.5, 0.5, 0)", "least_direct_gap_eV": 3.38, "sizes_of_the_largest_moments_within_atomic_spheres_μB": {"Cu": 0.73}}, "structure": {"cell": {"a": 7.032, "b": 8.637, "c": 11.29, "alpha": 70.93, "beta": 80.98, "gamma": 63.21}, "sites": [["Cu", "2i", 0.2518, 0.4168, 0.3856], ["C", "2i", 0.0388, 0.1994, 0.7196], ["C", "2i", 0.2361, 0.6281, 0.0474], ["C", "2i", 0.2388, 0.4461, 0.104], ["C", "2i", 0.2564, 0.0987, 0.3704], ["C", "2i", 0.2537, 0.324, 0.0417], ["C", "2i", 0.2567, 0.1708, 0.1323], ["C", "2i", 0.2776, 1.0006, 0.1163], ["C", "2i", 0.3005, 0.5135, 0.6084], ["N", "2i", 0.1254, 0.6774, 0.3175], ["N", "2i", 0.2317, 0.3723, 0.227], ["N", "2i", 0.2408, 0.2047, 0.2447], ["N", "2i", 0.2449, 0.9414, 0.3987], ["N", "2i", 0.2807, 0.1697, 0.4485], ["N", "2i", 0.2923, 0.4299, 0.5471], ["H", "2i", 0.079, 0.7352, 0.0567], ["H", "2i", 0.13, 0.9842, 0.1422], ["H", "2i", 0.2262, 0.8901, 0.3353], ["H", "2i", 0.2756, 0.6484, 0.948], ["H", "2i", 0.2623, 0.3461, 0.9415], ["H", "2i", 0.2882, 0.0981, 0.5407], ["H", "2i", 0.2699, 0.8604, 0.4887], ["H", "2i", 0.309, 1.0062, 0.0177], ["H", "2i", 0.3496, 0.6423, 0.094], ["H", "2i", 0.4084, 0.882, 0.1714], ["S", "2i", 0.2533, 0.022, 0.7741], ["S", "2i", 0.3125, 0.6293, 0.6928]], "relaxed_in": "r²SCAN+rVV10", "starting_structure": "a measured one from the Crystallography Open Database"}, "ground_state": {"method": "r²SCAN+rVV10", "program": "dft", "energy_above_hull_meV_per_atom": 198, "band_gap_eV": 1.63, "magnetic_order": "antiferromagnetic", "kind_of_order_is_decided_in_this_method": false}, "notes_on_the_results": {"notes": ["The conduction bands are as low at the zone-boundary point k = (0.5, 0.5, 0.5), to within 0.01 eV.", "The remaining notes are on the crystal's structure and ground state.", "The crystal's relaxation moved far from the starting structure.", "Its volume ends 6% smaller than in the measured structure from which it began. The calculation leaves out thermal and zero-point expansion.", "The magnetic order is undecided, since the lowest states are too close to rank with confidence.", "The gap depends on the order: in r²SCAN+rVV10 and on the same k-points, another state, with a net moment of 1.0 μB per formula unit, has a gap that is 0.08 eV narrower."]}, "run_times": {"this_property": ["HSE06 single point with band energies (54 atoms, 18 k-points, bands at 6 k-points, spin-polarised): 2.9 min on 32 vCPUs (Intel Xeon)."]}}